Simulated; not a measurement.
{"series": "Au through sheets with one metal vacancy", "what_changes": "the sheet", "about": "These values are gathered from the members' own records, and the series may have further members that aren't given here. A pair of members is compared in the methods that have both. The methods disagree on it if two put it in opposite orders, each by more than any stated margin, and it's otherwise too close to tell if one is within that margin. Signs are counted likewise. A percentage is null where the mean size is within the margin. Agreement between methods doesn't show that they're right.", "quantities": [{"quantity": "the barrier for one neutral atom to pass through, from where it lands on the upper face (0 where it falls into the opening; a low one can hide a deep trap, as it leaves out the energy to get away), in eV", "methods_and_checks": ["Plane-wave PAW DFT in our DFT code, on a neutral, free-standing sheet. r²SCAN+rVV10 (in TaS₂ and NbS₂, rev-vdW-DF2) relaxed the minima and paths, which the learned potential PET-MAD-S 1.6 proposed, and the other functionals are single points at its structures. The barriers are unchecked, as we found no measured one for a metal's passage through a known opening. Against related measurements, mostly on supported sheets or bulk crystals, r²SCAN+rVV10 missed two of our marks. Taking a top under the free atom's energy plus 0.3 eV as passable, it gave 4 of 5 reported outcomes (3 of them inferred with DFT's help), but not the only one that was blocked, Au at bilayer silica. For K on graphene it gave a binding 46% (0.46 eV) stronger, and a height just over 7% lower, than those on graphite, against marks of 25% and 7%. It met our marks on 6 bond lengths in graphene's holes (1.2% off on average; 4 are EXAFS fits of N-doped carbon powders) and on adatoms' sites and magnetism (5 of 6 right, but not Co's site). The search can miss a lower path or minimum. A second one, with other random starts and twice the effort, moved 5 of 58 random cases' barriers by over 0.1 eV: one down by 0.4 eV (53%), and four up by 8 to 14%. Another learned potential led DFT to a barrier over 0.1 eV lower in 2 of 27 (by 4 to 5%), and to such a deeper minimum in 1 of 28 (by 7% of its binding). Cells about twice as large moved 10 barriers by 0.05 eV on average (1.5% of their mean, but 45% of the smallest), and their binding energies by up to 7%, though the cases that depend most on the k-mesh weren't among them. In 4 cases VASP, on the same structures, differed by up to 0.02 eV in the barrier (at most 8%) and up to 0.13 eV in the binding energy (29% of that one)."], "members": [{"member": "monolayer 1H-MoSe₂", "note": "In r²SCAN+rVV10 the opening holds the atom 3.3 eV more tightly than the perfect sheet does, so getting away costs more than passing.", "r²SCAN+rVV10": 0.01, "HSE06+rVV10": 0.01, "rev-vdW-DF2": 0.01, "RPBE": 0.01}, {"member": "monolayer 1H-MoS₂", "note": "In r²SCAN+rVV10 the opening holds the atom 3.2 eV more tightly than the perfect sheet does, so getting away costs more than passing.", "r²SCAN+rVV10": 0.07, "HSE06+rVV10": 0.09, "rev-vdW-DF2": 0.07, "RPBE": 0.1}, {"member": "monolayer 1H-MoTe₂", "note": "A trap lies on the path, out of which the atom has to climb about 2.5 eV in r²SCAN+rVV10, more than the barrier from above. In r²SCAN+rVV10 the opening holds the atom 2.9 eV more tightly than the perfect sheet does, so getting away costs more than passing.", "r²SCAN+rVV10": 0.55, "HSE06+rVV10": 0.56, "rev-vdW-DF2": 0.56, "RPBE": 0.58}, {"member": "monolayer 1H-TaS₂", "note": "A trap lies on the path, out of which the atom has to climb about 1.5 eV in rev-vdW-DF2, more than the barrier from above. In rev-vdW-DF2 the opening holds the atom 2.9 eV more tightly than the perfect sheet does, so getting away costs more than passing.", "rev-vdW-DF2": 0.24, "r²SCAN+rVV10": 0.22, "RPBE": 0.41}, {"member": "monolayer 1H-WSe₂", "note": "On the way from below the atom meets a trap, out of which it has to climb about 0.3 eV in r²SCAN+rVV10, more than the barrier from that side. A negative barrier means that those single points put the top's structure under the landing's, so that they show no barrier at that structure. In r²SCAN+rVV10 the opening holds the atom 3.0 eV more tightly than the perfect sheet does, so getting away costs more than passing.", "r²SCAN+rVV10": 0.01, "HSE06+rVV10": 0.02, "rev-vdW-DF2": -0.03, "RPBE": 0.0}, {"member": "monolayer 1H-WS₂", "note": "In r²SCAN+rVV10 the opening holds the atom 2.7 eV more tightly than the perfect sheet does, so getting away costs more than passing. The finer k-mesh moved r²SCAN+rVV10's barrier from 0.20 to 0.15 eV, so it probably depends on the cell's size too.", "r²SCAN+rVV10": 0.15, "HSE06+rVV10": 0.17, "rev-vdW-DF2": 0.21, "RPBE": 0.29}, {"member": "monolayer 1T-PtSe₂", "note": "A trap lies on the path, out of which the atom has to climb about 1.1 eV in r²SCAN+rVV10, more than the barrier from above. A negative barrier means that those single points put the top's structure under the landing's, so that they show no barrier at that structure. In r²SCAN+rVV10 the opening holds the atom 3.8 eV more tightly than the perfect sheet does, so getting away costs more than passing. The finer k-mesh moved r²SCAN+rVV10's binding energy from 4.99 to 5.34 eV, so it probably depends on the cell's size too.", "r²SCAN+rVV10": -0.02, "HSE06+rVV10": 0.0, "rev-vdW-DF2": -0.01, "RPBE": -0.01}], "agreement": {"margin": 0.1, "all methods": {"on_each_member's_sign": {"agree": 3, "disagree": 0, "too_close_to_tell": 4}, "on_each_pair's_order": {"agree": 13, "disagree": 0, "too_close_to_tell": 8}}, "rev-vdW-DF2 against r²SCAN+rVV10": {"on_each_member's_sign": {"agree": 3, "disagree": 0, "too_close_to_tell": 4}, "on_each_pair's_order": {"agree": 13, "disagree": 0, "too_close_to_tell": 8}, "mean_difference": 0.00857, "mean_absolute_difference_as_percent_of_the_mean_size": 13.6, "mean_absolute_difference_in_changes_between_members_as_percent_of_their_mean_size": 15.4}, "RPBE against r²SCAN+rVV10": {"on_each_member's_sign": {"agree": 3, "disagree": 0, "too_close_to_tell": 4}, "on_each_pair's_order": {"agree": 13, "disagree": 0, "too_close_to_tell": 8}, "mean_difference": 0.0557, "mean_absolute_difference_as_percent_of_the_mean_size": 39.8, "mean_absolute_difference_in_changes_between_members_as_percent_of_their_mean_size": 39.6}, "HSE06+rVV10 against r²SCAN+rVV10": {"on_each_member's_sign": {"agree": 2, "disagree": 0, "too_close_to_tell": 4}, "on_each_pair's_order": {"agree": 8, "disagree": 0, "too_close_to_tell": 7}, "mean_difference": 0.0133, "mean_absolute_difference_as_percent_of_the_mean_size": 9.9, "mean_absolute_difference_in_changes_between_members_as_percent_of_their_mean_size": 4.2}}}, {"quantity": "the atom's binding energy in the deepest minimum that was found at the opening with the sheet's atoms in their places, from the free atom (positive where it binds), in eV", "methods_and_checks": ["Plane-wave PAW DFT in our DFT code, on a neutral, free-standing sheet. r²SCAN+rVV10 (in TaS₂ and NbS₂, rev-vdW-DF2) relaxed the minima and paths, which the learned potential PET-MAD-S 1.6 proposed, and the other functionals are single points at its structures. The barriers are unchecked, as we found no measured one for a metal's passage through a known opening. Against related measurements, mostly on supported sheets or bulk crystals, r²SCAN+rVV10 missed two of our marks. Taking a top under the free atom's energy plus 0.3 eV as passable, it gave 4 of 5 reported outcomes (3 of them inferred with DFT's help), but not the only one that was blocked, Au at bilayer silica. For K on graphene it gave a binding 46% (0.46 eV) stronger, and a height just over 7% lower, than those on graphite, against marks of 25% and 7%. It met our marks on 6 bond lengths in graphene's holes (1.2% off on average; 4 are EXAFS fits of N-doped carbon powders) and on adatoms' sites and magnetism (5 of 6 right, but not Co's site). The search can miss a lower path or minimum. A second one, with other random starts and twice the effort, moved 5 of 58 random cases' barriers by over 0.1 eV: one down by 0.4 eV (53%), and four up by 8 to 14%. Another learned potential led DFT to a barrier over 0.1 eV lower in 2 of 27 (by 4 to 5%), and to such a deeper minimum in 1 of 28 (by 7% of its binding). Cells about twice as large moved 10 barriers by 0.05 eV on average (1.5% of their mean, but 45% of the smallest), and their binding energies by up to 7%, though the cases that depend most on the k-mesh weren't among them. In 4 cases VASP, on the same structures, differed by up to 0.02 eV in the barrier (at most 8%) and up to 0.13 eV in the binding energy (29% of that one)."], "members": [{"member": "monolayer 1H-MoSe₂", "r²SCAN+rVV10": 4.33, "HSE06+rVV10": 4.5, "rev-vdW-DF2": 3.69, "RPBE": 2.59}, {"member": "monolayer 1H-MoS₂", "r²SCAN+rVV10": 4.27, "HSE06+rVV10": 4.62, "rev-vdW-DF2": 3.58, "RPBE": 2.41}, {"member": "monolayer 1H-MoTe₂", "r²SCAN+rVV10": 4.3, "HSE06+rVV10": 4.5, "rev-vdW-DF2": 3.77, "RPBE": 2.7}, {"member": "monolayer 1H-TaS₂", "rev-vdW-DF2": 4.68, "r²SCAN+rVV10": 5.17, "RPBE": 3.68}, {"member": "monolayer 1H-WSe₂", "r²SCAN+rVV10": 3.9, "HSE06+rVV10": 4.14, "rev-vdW-DF2": 3.22, "RPBE": 2.11}, {"member": "monolayer 1H-WS₂", "note": "The finer k-mesh moved r²SCAN+rVV10's barrier from 0.20 to 0.15 eV, so it probably depends on the cell's size too.", "r²SCAN+rVV10": 3.7, "HSE06+rVV10": 3.92, "rev-vdW-DF2": 3.21, "RPBE": 2.08}, {"member": "monolayer 1T-PtSe₂", "note": "The finer k-mesh moved r²SCAN+rVV10's binding energy from 4.99 to 5.34 eV, so it probably depends on the cell's size too.", "r²SCAN+rVV10": 5.34, "HSE06+rVV10": 5.16, "rev-vdW-DF2": 4.46, "RPBE": 3.45}], "agreement": {"margin": 0.1, "all methods": {"on_each_member's_sign": {"agree": 7, "disagree": 0}, "on_each_pair's_order": {"agree": 16, "disagree": 3, "too_close_to_tell": 2}}, "rev-vdW-DF2 against r²SCAN+rVV10": {"on_each_member's_sign": {"agree": 7, "disagree": 0}, "on_each_pair's_order": {"agree": 16, "disagree": 1, "too_close_to_tell": 4}, "mean_difference": -0.629, "mean_absolute_difference_as_percent_of_the_mean_size": 14.2, "mean_absolute_difference_in_changes_between_members_as_percent_of_their_mean_size": 22.9}, "RPBE against r²SCAN+rVV10": {"on_each_member's_sign": {"agree": 7, "disagree": 0}, "on_each_pair's_order": {"agree": 16, "disagree": 1, "too_close_to_tell": 4}, "mean_difference": -1.71, "mean_absolute_difference_as_percent_of_the_mean_size": 38.7, "mean_absolute_difference_in_changes_between_members_as_percent_of_their_mean_size": 25.1}, "HSE06+rVV10 against r²SCAN+rVV10": {"on_each_member's_sign": {"agree": 6, "disagree": 0}, "on_each_pair's_order": {"agree": 12, "disagree": 0, "too_close_to_tell": 3}, "mean_difference": 0.167, "mean_absolute_difference_as_percent_of_the_mean_size": 5.3, "mean_absolute_difference_in_changes_between_members_as_percent_of_their_mean_size": 30.3}}}]}